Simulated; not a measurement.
{"defect": "interstitial H", "place": "2.8 Å into the amorphous Al₂SiO₅ from interface 2, the N face, (000-1), of GaN under Al₂SiO₅", "stack": "Al₂SiO₅ on GaN(0001)", "series": ["interstitial H in a stack of Al₂SiO₅ on GaN(0001), by its depth at interface 2, the N face, (000-1), of GaN under Al₂SiO₅"], "model": "The clean cell has 275 atoms and is 11.5 × 11.5 Å in the plane. It repeats 13 Å of GaN and 11 Å of amorphous Al₂SiO₅, with no vacuum. The cell is a periodic stack of 13 Å of GaN(0001), at its own r²SCAN lattice in the plane, and 11 Å of amorphous Al₂SiO₅, of about 2.8 g/cm³. The channel's two faces have 14 Ga–O, 7 N–Al, 5 N–Si, 3 N–H and 1 Ga–H bonds. The film has just enough oxygen to close every shell. The learned potentials NEP89 and PET-MAD melted the film and cooled it over about 110 ps, with restraints that kept the faces' chosen bonds, the layers and a small dipole, and kept it from crystallising. It was chosen from several such quenches for a clean gap and a weak field in the channel, in r²SCAN. r²SCAN made and undid 12 defects in it, to let it settle, and relaxed its atoms and its period. A real interface has many local structures, and this is only one model.", "method": "Plane-wave PAW DFT in our DFT code, with waves that fade out about a cutoff of 510 eV and end at 561, the one k-point (¼, ¼, ¼) and 0.01 eV of Gaussian smearing. The meta-GGA r²SCAN and the screened hybrid HSE06 each relaxed all the atoms, at a fixed lattice. The learned potential PET-MAD, which knows no charge, relaxed 70 starts near this site and proposed 30 forms. Rough neutral single points, and then the relaxed states' orbitals, suggested which charges could be stable with the Fermi level between about -0.9 and 4.8 eV on HSE06's scale below. No charge past ±4 was tried, nor past ±2 in a cell that differs from the clean one only by an O atom or an added H. r²SCAN relaxed the likeliest forms, and some that were built by rule, with the charge +1, 0 or −1. In each charge that it held, it also relaxed any new form among the lowest two that another learned potential found from those forms and 32 or more distortions. That search had two rounds, whose starts and forms are counted together, repeats included. The second had more and other distortions, and handed up to twice as many forms to r²SCAN. HSE06 relaxed the lowest of them and further starts, with the charge +1, 0 or −1. Each charge's lowest state was then solved again, in every functional, with a free spin and a search for lower electronic states. A charge counts only if it stays at the defect. Its periodic images are removed by this study's own solution of Komsa and Pasquarello's model, with a Gaussian charge and a fitted dipole between layers of calculated permittivity, lined up at the far atoms. As a check, HSE06 relaxed each state again in a cell of twice the area, without that search. A layer's band edges are calculated apart, in the same functional on a k-mesh, and lined up by the potential at its inner atoms. They are the bulk material's, and lack a thin layer's confinement, though a monolayer's are those of the lone sheet. A crystal's have r²SCAN's shift from spin–orbit coupling, which nothing else has, and a glass's lie in the tails of its bands. No energy has vibrations or temperature.", "known_errors": "Against 10 measured levels of dangling bonds at Si and SiC under SiO₂, HSE06 was 0.58 eV off on average (28% of the gap). That failed our check, as it did no better between like cases than predicting no change. On Si its +1/0 levels were on average 0.31 eV too low (28%), and its 0/−1 levels 0.13 eV too high (12%). On the hollow site, which was tried afterwards, its +1/0 level was 0.43 eV too low (13%), and its 0/−1 level 0.92 eV too high (28%). Against 46 measured levels of main-group defects in bulk crystals, placed in the middle of such stacks' channels, HSE06 gave a value for 43, and was 0.13 eV off on average (7% of the gap). That missed our marks, but beat predicting no change between like cases. Against 24 measured levels of transition metals placed likewise, HSE06 was 0.18 eV off on average (13% of the gap). That passed our check. Against 9 measured levels in insulators, which are less surely assigned, HSE06 gave a value for 7, and was 0.54 eV off on average (8% of the insulator's calculated gap), mostly too low. That missed our marks, but beat predicting no change between like cases. Against 36 measured valence offsets at insulators, HSE06 was 0.73 eV off on average (36% of their size), mostly too low. That missed our marks, but beat predicting no change between like cases. HSE06's isotropic hyperfine couplings were a median of 22% from 9 measured ones. That missed our marks, but beat predicting no change between like cases. A 4×4 k-mesh moved r²SCAN's formation energies of seven defects by up to 0.03 eV (about 1%) in a stack on Si that is 12 Å wide, and a Si vacancy's by 0.18 eV (about 5%) in one of 11 Å. The search for forms had one round unless the method says two, and it can miss a lower one, above all in a glass. After one round, a harder search put some charge over 0.1 eV lower in r²SCAN in 18 of 70 random defects, by 0.55 eV on average (19% of those formation energies) and up to 1.3. After two, a third round did so in 8 of 50 others, by 0.47 eV on average (23% of those formation energies) and up to 1.0. A state with fewer than two unpaired electrons had our DFT code's light search for lower electronic states, and its standard one lowered none of 180 such states. In 139 defects, VASP's r²SCAN levels on the same structures differed by 0.02 eV on average (0.8% of the first layer's HSE06 gap).", "notes": ["In charge 0 and −1 the atoms ended in different forms in HSE06 and r²SCAN, so part of their difference is one of structure.", "In a cell of twice the area, charge −1 relaxed to other bonds, which is part of its change there.", "The defect may have further levels in its own layer's wider gap, since a charge whose orbital lies in the bands of GaN can't be kept on it here.", "In charge +1 it lies 4.3 Å into the amorphous Al₂SiO₅ from interface 2, the N face, (000-1), of GaN under Al₂SiO₅.", "At a level outside the gap of GaN, one of the two charges would in time give its carrier to those bands. It stays at the defect here, since this thin cell's gap is wider or its own atoms hold it."], "conventions": "Edges, levels and orbitals count from each functional's own valence edge of GaN, where that layer comes nearest to the defect. A formation energy has the Fermi level there, and exchanges atoms with H₂ molecules. Atoms keep their numbers in the clean stack. The near atoms' places count from the defect's centre, with z across the layers. Each is at its periodic image nearest that, so a bond may cross the cell's edge. An IAO charge is an atom's charge in our DFT code's intrinsic atomic orbitals. A distortion includes any shift of whole layers against each other, which so small a cell can exaggerate.", "band_edges_eV": {"HSE06": {"GaN": {"valence": 0.0, "conduction": 3.21}, "amorphous Al₂SiO₅": {"valence": -0.91, "conduction": 4.81}}, "HISS": {"GaN": {"valence": 0.0, "conduction": 4.06}, "amorphous Al₂SiO₅": {"valence": -1.15, "conduction": 5.61}}, "TASK": {"GaN": {"valence": 0.0, "conduction": 3.11}, "amorphous Al₂SiO₅": {"valence": -0.73, "conduction": 5.79}}, "r²SCAN": {"GaN": {"valence": 0.0, "conduction": 2.36}, "amorphous Al₂SiO₅": {"valence": -0.67, "conduction": 3.95}}, "G₀W₀ from HSE06, in the bulk crystal, on HSE06's scale, with no like correction to the defect's levels": {"known_error": "G₀W₀'s edges aren't shown to be better than the hybrids'.", "GaN": {"valence": -0.8, "conduction": 3.11}}}, "lowest held charges as the Fermi level rises through the gap of GaN": {"HSE06": ["+1", "−1"], "HISS": ["+1", "−1"], "TASK": ["+1", "−1"], "r²SCAN": ["+1"]}, "charge_transition_levels": [{"charges": "+1/0", "eV": {"HSE06": 4.8, "HISS": 5.14, "TASK": 4.41, "r²SCAN": 4.03}, "against GaN": {"over the conduction edge": ["HSE06", "HISS", "TASK", "r²SCAN"]}, "in_HSE06": {"both_charges_can_be_the_lowest": false, "mass_weighted_distortion_angstrom_root_u": 11.1, "note": "The two charges differ in their bonds, so the distortion and any relaxation energy include that rebonding, which may have a barrier.", "from the edges of GaN, eV": {"over_valence": 4.8, "under_conduction": -1.59}, "from the edges of amorphous Al₂SiO₅, eV": {"over_valence": 5.7, "under_conduction": 0.01}, "eV in a cell of twice the area": 4.75}}, {"charges": "+1/−1", "eV": {"HSE06": 3.17, "HISS": 3.44, "TASK": 2.88, "r²SCAN": 2.54}, "against GaN": {"in the gap": ["HSE06", "HISS", "TASK"], "over the conduction edge": ["r²SCAN"]}, "in_HSE06": {"both_charges_can_be_the_lowest": true, "mass_weighted_distortion_angstrom_root_u": 18.5, "note": "The two charges differ in their bonds, so the distortion and any relaxation energy include that rebonding, which may have a barrier.", "from the edges of GaN, eV": {"over_valence": 3.17, "under_conduction": 0.04}, "from the edges of amorphous Al₂SiO₅, eV": {"over_valence": 4.08, "under_conduction": 1.64}, "eV in a cell of twice the area": 3.08}}, {"charges": "0/−1", "eV": {"HSE06": 1.54, "HISS": 1.75, "TASK": 1.36, "r²SCAN": 1.06}, "against GaN": {"in the gap": ["HSE06", "HISS", "TASK", "r²SCAN"]}, "in_HSE06": {"both_charges_can_be_the_lowest": false, "mass_weighted_distortion_angstrom_root_u": 13.9, "note": "The two charges differ in their bonds, so the distortion and any relaxation energy include that rebonding, which may have a barrier.", "from the edges of GaN, eV": {"over_valence": 1.54, "under_conduction": 1.67}, "from the edges of amorphous Al₂SiO₅, eV": {"over_valence": 2.45, "under_conduction": 3.26}, "eV in a cell of twice the area": 1.41}}], "U = E(q+1) + E(q−1) − 2E(q), in eV, by q": {"0": {"HSE06": -3.25, "HISS": -3.38, "TASK": -3.05, "r²SCAN": -2.97}}, "charge_states": [{"in_HSE06": {"atoms": [{"bonds_angstrom": {}}]}}], "agreement_of_the_functionals": {"formation_energies_of_one_sign": "3 of 3"}, "run_times": ["r²SCAN relaxation in our DFT code, 30 runs (275 to 276 atoms): 85 to 670 s each on 16 vCPUs (AMD EPYC, AMD EPYC 9755, Intel Xeon, Intel Xeon 6975P-C, Intel Xeon Platinum 8488C).", "search of the defect's forms with the learned potential PET-MAD, 2 runs (276 atoms): 679 to 690 s each on 16 vCPUs (AMD EPYC).", "r²SCAN single point with a search for lower states in our DFT code, 4 runs (275 to 276 atoms): 134 to 327 s each on 16 vCPUs (AMD EPYC, Intel Xeon).", "r²SCAN rough single points on the proposed forms in our DFT code, 5 runs (276 atoms): 108 to 248 s each on 16 vCPUs (AMD EPYC, Intel Xeon).", "relaxations with a learned potential, and not DFT, 6 runs (276 atoms): 10 to 23 s each on one shared H100.", "HSE06 relaxation in our DFT code, 5 runs (275 to 276 atoms): 426 to 942 s each on 16 vCPUs (AMD EPYC, Intel Xeon, Intel Xeon 6975P-C).", "HSE06 single point with a search for lower states in our DFT code (275 atoms): 43 s on one H200.", "HSE06 relaxation in our DFT code (276 atoms): 791 s on 32 vCPUs (AMD EPYC).", "HSE06 single point with a search for lower states in our DFT code, 4 runs (276 atoms): 39 to 90 s each on one H100.", "HISS single point with a search for lower states in our DFT code, 4 runs (275 to 276 atoms): 53 to 75 s each on one H100.", "TASK single point with a search for lower states in our DFT code, 3 runs (276 atoms): 13 to 16 s each on one H100.", "TASK single point with a search for lower states in our DFT code (275 atoms): 131 s on 16 vCPUs (AMD EPYC).", "r²SCAN relaxation in our DFT code (275 atoms): 13 s on one H100.", "HSE06 relaxation in our DFT code (550 atoms): 34 s on one H200.", "HSE06 relaxation in our DFT code, 3 runs (551 atoms): 46 to 76 s each on one H100."]}